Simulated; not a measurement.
{"material": "CuZn(110) on SrMoO₄(001) (scheelite structure)", "family": "metal films on oxides and halides", "design": {"metal": "CuZn(110)", "substrate": "SrMoO4(001)"}, "interface": "CuZn(110) on SrMoO₄(001) (scheelite structure)", "metal_structure": "caesium chloride", "model": "A clean film on a clean face, at 0 K. It is strained to a common cell with at least six of its atoms to a layer, and never to a smaller one or a multiple of that, even where the two lattices match, so it usually meets the face at many different sites. The work of adhesion is the work to part them, or twice the metal's surface energy if that is less. The contact angle follows from it by the Young–Dupré equation.", "method": "r²SCAN+rVV10 with PAW at 450 eV, in the DFT code. The learned potential PET-MAD searched for the face's reconstruction and the film's placing, and DFT relaxed the lowest that it found, with the ceramic's lower half held and the film's outer layers rigid. There is no dipole correction. Each material's crystal and surface energy, and an insulator's band edges, were calculated once beforehand, and aren't among this design's timed runs.", "check_against_measurements": {"summary": "The work of adhesion was compared with published wetting, mostly read at second hand (Harding 1970, Ogino 1973, Li 1992, Gladkikh 2015, and others). Nearly all is of liquid drops, whose works were divided by 0.78, the median ratio of the liquids' measured tensions to the calculated surface energies. On 46 pairs, changes were 0.73 J/m² off, against 0.84 for predicting none, but changes of substrate alone were no better than predicting none, and Fe, Co and Ni on silica came out about 1 J/m² too low. So the least change is supported only for a change of metal. A single contact angle, fitted to all pairs, does better, at 0.60. Pairs that reacted in the laboratory were left out, though some are allowed here, such as Ti on MgO. The angle was not scored, and the height and the barrier are unchecked. Three pairs that were found later, on Y₂O₃ and BaTiO₃, were missed by 0.4 to 0.6 J/m², and leave those figures nearly as they are. Only 16 of the listed crystals were compared, so the rest are unchecked, as are films of Sb, Bi and compounds.", "properties": {"work of adhesion": {"bar": "missed, with an error in a change of 0.73 J/m² where at most 0.45 was allowed, and 73% of signs right where 80% were needed", "least_change_taken_as_resolved": "0.8 J/m²"}}, "failed": {"a work of adhesion's change between two substrates": "an error in a change of 0.68 J/m², against a bar of 0.45 and 0.60 for predicting no change"}}, "known_limit": "The work to part is the strained film's, while the metal's surface energy is the unstrained one. The contact angle, the cap on the work of adhesion and any interface energy therefore mix the two, and may be biased where the strain changes the film's area by over 5%, as it does in this cell. The size of that bias wasn't calculated.", "warnings": ["A barrier below about 1 eV may be no barrier at all, since r²SCAN's Fermi level stops near its own conduction edge, which lies up to 0.8 eV below HSE06's.", "There is no Hubbard U, and no spin unless the metal is a magnet, so electrons that pass to the oxide's cations are poorly described.", "The film is perfectly ordered, and none of its elements is let gather at a face. Its contact angle is only formal."], "work_of_adhesion_J_per_m2": 0.53, "work_to_part_J_per_m2": 0.53, "work_to_part_before_sides_relax_J_per_m2": 0.68, "work_to_part_by_PET_MAD_J_per_m2": 0.4, "given_back_as_sides_relax_J_per_m2": {"film": 0.07, "ceramic": 0.08}, "contact_angle_degrees": 132, "metal_surface_energy_J_per_m2": 1.61, "ceramic_surface_energy_mean_of_both_faces_J_per_m2": 0.67, "first_layer_above_highest_ceramic_atom_angstrom": 2.2, "first_layer_to_nearest_ceramic_atom": {"Cu–O": {"least_angstrom": 2.15, "mean_angstrom": 2.9, "film_atoms": 9, "film_atoms_near_the_least": 3, "near_means_within_angstrom": 0.35}, "Cu–Sr": {"least_angstrom": 3.33, "mean_angstrom": 3.78, "film_atoms": 9, "film_atoms_near_the_least": 3, "near_means_within_angstrom": 0.35}, "Cu–Mo": {"least_angstrom": 3.45, "mean_angstrom": 4.06, "film_atoms": 9, "film_atoms_near_the_least": 3, "near_means_within_angstrom": 0.35}, "Zn–O": {"least_angstrom": 2.19, "mean_angstrom": 2.71, "film_atoms": 9, "film_atoms_near_the_least": 5, "near_means_within_angstrom": 0.35}, "Zn–Sr": {"least_angstrom": 3.41, "mean_angstrom": 3.81, "film_atoms": 9, "film_atoms_near_the_least": 5, "near_means_within_angstrom": 0.35}, "Zn–Mo": {"least_angstrom": 3.35, "mean_angstrom": 3.91, "film_atoms": 9, "film_atoms_near_the_least": 3, "near_means_within_angstrom": 0.35}}, "in_the_top_angstrom_of_a_cell_of_the_bare_face": "2 O, 1 Sr and 1 Mo", "area_angstrom2": 116.0, "film_principal_strains": [0.0697, 0.0085], "angle_as_laid_between_film_shortest_in_plane_bond_and_face_shortest_repeat_degrees": 0.0, "k_mesh": [5, 1, 1], "electron_barrier_with_HSE06_edges_eV": 0.81, "ceramic_HSE06_gap_on_its_mesh_eV": 5.23, "barrier_range_over_the_middle_atoms_eV": 0.25, "barrier_definition": "The bulk's HSE06 conduction edge, lined up on the electrostatic potential at the slab's middle atoms, less the slab's r²SCAN+rVV10 Fermi level. The range is the span of those atoms' line-ups. That span is between single sites of a thin, relaxed slab, and isn't the mean's error. In 173 test designs the innermost atoms alone moved the mean by at most about 0.25 eV.", "bulk_HSE06_and_r2SCAN_edges_seconds_on_16_CPUs": 236, "crystals": ["SrMoO₄ is indexed in I41/a, with a = 5.385 Å, c = 11.894 Å, as DFT relaxed it. It started from the Crystallography Open Database's entry 4001303, which PET-MAD relaxed first.", "CuZn is indexed in Pm-3m, with a = 2.906 Å, as DFT relaxed it. It started from the Crystallography Open Database's entry 9008814, which PET-MAD relaxed first."], "structure_relaxed_by_PET_MAD": {"cell_angstrom": [[5.385, 0.0, 0.0], [0.0, 21.539, 0.0], [0.0, 0.0, 30.136]], "elements": ["O", "O", "O", "O", "O", "O", "O", "O", "Sr", "Sr", "Sr", "Sr", "Mo", "Mo", "Mo", "Mo", "O", "O", "O", "O", "O", "O", "O", "O", "O", "O", "O", "O", "O", "O", "O", "O", "Sr", "Sr", "Sr", "Sr", "Mo", "Mo", "Mo", "Mo", "O", "O", "O", "O", "O", "O", "O", "O", "O", "O", "O", "O", "O", "O", "O", "O", "Sr", "Sr", "Sr", "Sr", "Mo", "Mo", "Mo", "Mo", "O", "O", "O", "O", "O", "O", "O", "O", "O", "O", "O", "O", "O", "O", "O", "O", "Sr", "Sr", "Sr", "Sr", "Mo", "Mo", "Mo", "Mo", "O", "O", "O", "O", "O", "O", "O", "O", "Zn", "Zn", "Zn", "Zn", "Zn", "Zn", "Zn", "Zn", "Zn", "Cu", "Cu", "Cu", "Cu", "Cu", "Cu", "Cu", "Cu", "Cu", "Zn", "Zn", "Zn", "Zn", "Zn", "Zn", "Zn", "Zn", "Zn", "Cu", "Cu", "Cu", "Cu", "Cu", "Cu", "Cu", "Cu", "Cu", "Zn", "Zn", "Zn", "Zn", "Zn", "Zn", "Zn", "Zn", "Zn", "Cu", "Cu", "Cu", "Cu", "Cu", "Cu", "Cu", "Cu", "Cu", "Zn", "Zn", "Zn", "Zn", "Zn", "Zn", "Zn", "Zn", "Zn", "Cu", "Cu", "Cu", "Cu", "Cu", "Cu", "Cu", "Cu", "Cu"], "positions_angstrom": [[0.824, 3.875, 5.501], [0.824, 9.26, 5.501], [0.824, 14.645, 5.501], [0.824, 20.029, 5.501], [4.562, 1.513, 5.5], [4.562, 6.898, 5.5], [4.562, 12.282, 5.5], [4.562, 17.667, 5.5], [2.694, 5.385, 6.461], [2.694, 10.77, 6.461], [2.694, 16.154, 6.461], [2.694, 0.0, 6.461], [0.002, 2.693, 6.497], [0.002, 8.078, 6.497], [0.002, 13.463, 6.497], [0.002, 18.847, 6.497], [4.092, 3.539, 7.417], [4.092, 8.924, 7.417], [4.092, 14.309, 7.417], [4.092, 19.693, 7.417], [1.297, 1.846, 7.415], [1.297, 7.231, 7.415], [1.297, 12.615, 7.415], [1.297, 18.0, 7.415], [4.119, 0.786, 8.418], [4.119, 6.171, 8.418], [4.119, 11.555, 8.418], [4.119, 16.94, 8.418], [1.269, 4.599, 8.419], [1.269, 9.984, 8.419], [1.269, 15.368, 8.419], [1.269, 20.753, 8.419], [2.693, 2.692, 9.389], [2.693, 8.077, 9.389], [2.693, 13.461, 9.389], [2.693, 18.846, 9.389], [0.001, 21.538, 9.388], [0.001, 5.384, 9.388], [0.001, 10.769, 9.388], [0.001, 16.154, 9.388], [4.629, 4.112, 10.367], [4.629, 9.497, 10.367], [4.629, 14.882, 10.367], [4.629, 20.266, 10.367], [0.756, 1.272, 10.367], [0.756, 6.657, 10.367], [0.756, 12.041, 10.367], [0.756, 17.426, 10.367], [3.449, 1.268, 11.488], [3.483, 6.632, 11.443], [3.461, 12.017, 11.46], [3.413, 17.422, 11.525], [1.946, 4.136, 11.478], [1.936, 9.515, 11.466], [1.928, 14.874, 11.493], [1.915, 20.297, 11.454], [0.014, 2.694, 12.335], [0.029, 8.076, 12.316], [-0.016, 13.459, 12.34], [-0.029, 18.839, 12.336], [2.672, 21.543, 12.446], [2.736, 5.384, 12.44], [2.703, 10.766, 12.443], [2.655, 16.144, 12.48], [1.43, 0.826, 13.443], [1.516, 6.24, 13.432], [1.448, 11.571, 13.439], [1.386, 16.91, 13.476], [4.0, 4.577, 13.423], [3.937, 9.927, 13.432], [3.903, 15.35, 13.484], [3.919, 20.722, 13.434], [1.47, 3.601, 14.37], [1.398, 8.852, 14.458], [1.294, 14.179, 14.49], [1.335, 19.668, 14.307], [3.994, 1.866, 14.446], [4.087, 7.271, 14.345], [3.981, 12.598, 14.346], [3.983, 18.091, 14.549], [-0.007, 0.006, 15.372], [0.072, 5.44, 15.346], [-0.006, 10.715, 15.361], [-0.072, 16.116, 15.419], [2.729, 2.769, 15.303], [2.766, 8.038, 15.259], [2.636, 13.302, 15.275], [2.625, 18.963, 15.304], [1.815, 1.667, 16.364], [2.113, 6.761, 16.315], [1.986, 12.011, 16.314], [1.794, 17.852, 16.406], [3.586, 3.94, 16.34], [3.546, 9.188, 16.366], [3.39, 14.458, 16.401], [3.241, 20.331, 16.278], [6.549, 23.338, 18.403], [8.325, 20.893, 18.362], [9.616, 25.722, 18.384], [6.285, 30.627, 18.614], [7.971, 28.115, 18.419], [10.061, 32.991, 18.65], [6.381, 37.693, 18.679], [8.388, 35.538, 18.488], [10.159, 40.196, 18.568], [9.37, 23.163, 18.68], [5.577, 21.033, 18.707], [6.786, 25.856, 18.648], [9.064, 30.571, 18.464], [5.281, 28.047, 18.684], [7.316, 33.132, 18.439], [9.21, 37.926, 18.722], [5.661, 35.325, 18.65], [7.379, 40.017, 18.553], [8.113, 24.546, 20.442], [10.028, 22.13, 20.706], [6.318, 26.977, 20.684], [8.099, 31.744, 20.458], [9.853, 29.371, 20.551], [6.353, 34.039, 20.598], [8.087, 38.905, 20.628], [9.989, 36.491, 20.593], [6.425, 41.25, 20.57], [7.357, 22.093, 20.444], [9.04, 41.297, 20.53], [5.398, 24.561, 20.435], [7.211, 29.322, 20.516], [8.96, 26.953, 20.497], [5.364, 31.687, 20.674], [7.311, 36.428, 20.579], [8.959, 34.14, 20.536], [5.41, 38.906, 20.648], [6.554, 23.494, 22.58], [8.349, 21.101, 22.58], [10.144, 25.887, 22.58], [6.554, 30.673, 22.58], [8.349, 28.28, 22.58], [10.144, 33.066, 22.58], [6.554, 37.853, 22.58], [8.349, 35.46, 22.58], [10.144, 40.246, 22.58], [9.246, 23.494, 22.58], [5.656, 21.1, 22.58], [7.451, 25.887, 22.58], [9.246, 30.673, 22.58], [5.656, 28.28, 22.58], [7.451, 33.066, 22.58], [9.246, 37.853, 22.58], [5.656, 35.46, 22.58], [7.451, 40.246, 22.58], [8.349, 24.69, 24.635], [10.144, 22.297, 24.635], [6.554, 27.084, 24.635], [8.349, 31.87, 24.635], [10.144, 29.477, 24.635], [6.554, 34.263, 24.635], [8.349, 39.05, 24.635], [10.144, 36.656, 24.635], [6.554, 41.443, 24.635], [7.451, 22.297, 24.636], [9.246, 41.443, 24.636], [5.656, 24.69, 24.636], [7.451, 29.477, 24.636], [9.246, 27.084, 24.636], [5.656, 31.87, 24.636], [7.451, 36.656, 24.636], [9.246, 34.263, 24.636], [5.656, 39.049, 24.636]]}, "structure_relaxed_by_DFT": {"cell_angstrom": [[5.385, 0.0, 0.0], [0.0, 21.539, 0.0], [0.0, 0.0, 30.136]], "elements": ["O", "O", "O", "O", "O", "O", "O", "O", "Sr", "Sr", "Sr", "Sr", "Mo", "Mo", "Mo", "Mo", "O", "O", "O", "O", "O", "O", "O", "O", "O", "O", "O", "O", "O", "O", "O", "O", "Sr", "Sr", "Sr", "Sr", "Mo", "Mo", "Mo", "Mo", "O", "O", "O", "O", "O", "O", "O", "O", "O", "O", "O", "O", "O", "O", "O", "O", "Sr", "Sr", "Sr", "Sr", "Mo", "Mo", "Mo", "Mo", "O", "O", "O", "O", "O", "O", "O", "O", "O", "O", "O", "O", "O", "O", "O", "O", "Sr", "Sr", "Sr", "Sr", "Mo", "Mo", "Mo", "Mo", "O", "O", "O", "O", "O", "O", "O", "O", "Zn", "Zn", "Zn", "Zn", "Zn", "Zn", "Zn", "Zn", "Zn", "Cu", "Cu", "Cu", "Cu", "Cu", "Cu", "Cu", "Cu", "Cu", "Zn", "Zn", "Zn", "Zn", "Zn", "Zn", "Zn", "Zn", "Zn", "Cu", "Cu", "Cu", "Cu", "Cu", "Cu", "Cu", "Cu", "Cu", "Zn", "Zn", "Zn", "Zn", "Zn", "Zn", "Zn", "Zn", "Zn", "Cu", "Cu", "Cu", "Cu", "Cu", "Cu", "Cu", "Cu", "Cu", "Zn", "Zn", "Zn", "Zn", "Zn", "Zn", "Zn", "Zn", "Zn", "Cu", "Cu", "Cu", "Cu", "Cu", "Cu", "Cu", "Cu", "Cu"], "positions_angstrom": [[0.824, 3.875, 5.501], [0.824, 9.26, 5.501], [0.824, 14.645, 5.501], [0.824, 20.029, 5.501], [4.562, 1.513, 5.5], [4.562, 6.898, 5.5], [4.562, 12.282, 5.5], [4.562, 17.667, 5.5], [2.694, 5.385, 6.461], [2.694, 10.77, 6.461], [2.694, 16.154, 6.461], [2.694, 0.0, 6.461], [0.002, 2.693, 6.497], [0.002, 8.078, 6.497], [0.002, 13.463, 6.497], [0.002, 18.847, 6.497], [4.092, 3.539, 7.417], [4.092, 8.924, 7.417], [4.092, 14.309, 7.417], [4.092, 19.693, 7.417], [1.297, 1.846, 7.415], [1.297, 7.231, 7.415], [1.297, 12.615, 7.415], [1.297, 18.0, 7.415], [4.119, 0.786, 8.418], [4.119, 6.171, 8.418], [4.119, 11.555, 8.418], [4.119, 16.94, 8.418], [1.269, 4.599, 8.419], [1.269, 9.984, 8.419], [1.269, 15.368, 8.419], [1.269, 20.753, 8.419], [2.693, 2.692, 9.389], [2.693, 8.077, 9.389], [2.693, 13.461, 9.389], [2.693, 18.846, 9.389], [0.001, 21.538, 9.388], [0.001, 5.384, 9.388], [0.001, 10.769, 9.388], [0.001, 16.154, 9.388], [4.629, 4.112, 10.367], [4.629, 9.497, 10.367], [4.629, 14.882, 10.367], [4.629, 20.266, 10.367], [0.756, 1.272, 10.367], [0.756, 6.657, 10.367], [0.756, 12.041, 10.367], [0.756, 17.426, 10.367], [3.448, 1.264, 11.433], [3.48, 6.625, 11.398], [3.462, 12.011, 11.41], [3.42, 17.414, 11.451], [1.948, 4.154, 11.434], [1.941, 9.53, 11.415], [1.934, 14.885, 11.444], [1.919, 20.316, 11.398], [0.016, 2.702, 12.381], [0.037, 8.085, 12.352], [-0.012, 13.468, 12.375], [-0.035, 18.842, 12.367], [2.673, 21.552, 12.42], [2.736, 5.393, 12.427], [2.702, 10.772, 12.42], [2.666, 16.152, 12.442], [1.433, 0.839, 13.4], [1.507, 6.247, 13.397], [1.429, 11.566, 13.385], [1.396, 16.92, 13.422], [4.008, 4.592, 13.389], [3.934, 9.931, 13.397], [3.92, 15.372, 13.435], [3.936, 20.749, 13.385], [1.476, 3.63, 14.303], [1.393, 8.886, 14.39], [1.306, 14.214, 14.426], [1.367, 19.727, 14.193], [4.01, 1.868, 14.381], [4.079, 7.239, 14.258], [3.971, 12.576, 14.252], [4.005, 18.088, 14.434], [0.013, 0.023, 15.39], [0.078, 5.454, 15.373], [-0.015, 10.724, 15.371], [-0.055, 16.147, 15.425], [2.739, 2.783, 15.246], [2.768, 8.04, 15.18], [2.646, 13.309, 15.21], [2.647, 18.986, 15.196], [1.833, 1.703, 16.323], [2.123, 6.796, 16.27], [1.993, 12.03, 16.247], [1.808, 17.901, 16.298], [3.585, 3.931, 16.307], [3.558, 9.152, 16.305], [3.422, 14.426, 16.349], [3.259, 20.318, 16.203], [6.551, 23.325, 18.41], [8.307, 20.873, 18.383], [9.646, 25.729, 18.403], [6.298, 30.624, 18.607], [8.005, 28.137, 18.427], [10.074, 32.985, 18.63], [6.412, 37.692, 18.658], [8.364, 35.527, 18.476], [10.126, 40.191, 18.557], [9.349, 23.158, 18.661], [5.556, 21.029, 18.677], [6.838, 25.853, 18.639], [9.062, 30.612, 18.447], [5.336, 28.045, 18.673], [7.334, 33.105, 18.424], [9.214, 37.912, 18.688], [5.664, 35.332, 18.637], [7.367, 40.021, 18.549], [8.119, 24.543, 20.397], [10.026, 22.129, 20.678], [6.33, 26.968, 20.664], [8.084, 31.741, 20.448], [9.835, 29.358, 20.511], [6.34, 34.025, 20.568], [8.094, 38.891, 20.594], [9.975, 36.486, 20.563], [6.42, 41.251, 20.532], [7.345, 22.095, 20.461], [9.059, 41.288, 20.537], [5.4, 24.56, 20.424], [7.18, 29.325, 20.511], [8.97, 26.948, 20.503], [5.344, 31.672, 20.652], [7.286, 36.413, 20.573], [8.962, 34.128, 20.512], [5.412, 38.902, 20.611], [6.552, 23.491, 22.542], [8.347, 21.098, 22.542], [10.142, 25.884, 22.542], [6.552, 30.67, 22.542], [8.347, 28.277, 22.542], [10.142, 33.064, 22.542], [6.552, 37.85, 22.542], [8.347, 35.457, 22.542], [10.142, 40.243, 22.542], [9.244, 23.491, 22.542], [5.655, 21.098, 22.542], [7.45, 25.884, 22.542], [9.244, 30.67, 22.542], [5.655, 28.277, 22.542], [7.45, 33.064, 22.542], [9.244, 37.85, 22.542], [5.655, 35.457, 22.542], [7.45, 40.243, 22.542], [8.347, 24.688, 24.598], [10.142, 22.294, 24.598], [6.552, 27.081, 24.598], [8.347, 31.867, 24.598], [10.142, 29.474, 24.598], [6.552, 34.26, 24.598], [8.347, 39.047, 24.598], [10.142, 36.653, 24.598], [6.552, 41.44, 24.598], [7.45, 22.294, 24.598], [9.244, 41.44, 24.598], [5.655, 24.687, 24.598], [7.45, 29.474, 24.598], [9.244, 27.081, 24.598], [5.655, 31.867, 24.598], [7.45, 36.653, 24.598], [9.244, 34.26, 24.598], [5.655, 39.046, 24.598]]}, "run_times": ["search of a film's placings with PET-MAD (168 atoms): 240 s on 16 vCPUs (AMD EPYC).", "r²SCAN+rVV10 relaxation of a slab, 5 runs (72 to 168 atoms): 82 to 356 s each on 16 vCPUs (AMD EPYC).", "r²SCAN+rVV10 levels of a slab (168 atoms): 143 s on 16 vCPUs (AMD EPYC)."]}